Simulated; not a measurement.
{"what": "One Ar atom of 25 eV hits TiN(111), with a full layer of O in the places of the next N, and H on one O in three, along the normal, as an ion from a plasma would", "aimed_at": "a point 0.1 Å from the highest Ti atom", "series": "Other records change one of the energy, the projectile, the angle, the aim and the surface.", "method": "Born–Oppenheimer dynamics on r²SCAN forces from plane-wave PAW DFT in VASP, at a cutoff of 400 eV, with the PAW files Ti_sv_GW, N_GW_new, O_GW_new, H_GW and Ar_GW, the Γ point, Gaussian smearing of 0.2 eV and no dipole correction. Our script moved the atoms by velocity Verlet, with a varying time step. The slab was relaxed in r²SCAN, to forces of 0.01 eV/Å, and starts at rest, with no thermal or zero-point motion. The Ar arrives as a neutral atom with 25 eV far from the surface, and stands for an ion that has been neutralised on its way in. The atoms at the slab's back are on weak springs, with friction and a mass of at least 16 daltons, so that they take up the shock as a deep solid would. Atoms over 5.1 Å to the side of the first contact have a weaker friction, which takes up what would have spread sideways, unless the projectile has touched them or they're off their sites. Spin-polarised states are tried as atoms come loose, but only for H and for those with two or more unpaired electrons when free, and not always for fast ones, which can be taken out from 1 Å beyond a bond's length. If a trial's state is lower, and the atom or group that gains the moment is loose, that gets the difference back as motion, having been pulled back by too high a state. Otherwise the difference is lost. Whatever comes clear of the slab is taken out of the cell, and its energy is corrected for the rest of its way by calculating it and the slab apart. The run ends 60 fs after the last atom had 1 eV or was on its way out, or at a limit of time or steps. It goes on for up to 510 fs after the hardest collision while a halogen, or a projectile heavier than He, is driven in and most of the energy is potential, since it may then rebound. This one first stopped at 312 fs, and was continued in case a displaced atom had been slow only at its turning point. If a bond has changed, an atom other than H is over 2 Å from its place, or the slab has gained or lost an atom, it's then relaxed with its back held, which is a sudden quench.", "surface": "The slab was cut from the bulk crystal, with 7 atomic layers, of which 4 are Ti. The lowest 3 are held at the bulk's places. A held layer of O covers its back. The full, ordered layer is an idealised ending. For this impact it was repeated sideways, to 1.75 times the area. The cell is Ti₈₄N₆₃O₄₂H₇, over 162 Å², and 10.3 Å thick. Here only 63 atoms count as its back, and the rest are free.", "known_errors": "This is one trajectory, and no yield or mean. The first collision changes smoothly with the aim and the energy, but what leaves and what damage stays can change wholly with a shift of a few tenths of an Å, as a real surface's vibrations would bring. The surface is undamaged, where one under a plasma is soon disordered. The electrons stay in their ground state, so an ion's neutralisation energy and any heating of the electrons are left out. Along the part of its path that lies no more than 1 Å outside the slab, Lindhard and Scharff's formula puts the projectile's loss to them at 1.4 eV (6% of its energy), which is only a rough guide for so slow an atom. The usual cells' sizes and frictions were tested with the learned potential NEP89 and a ZBL repulsion, on 780 impacts of Ar at 25 to 75 eV on 13 surfaces, against cells of about 800 to 1,500 atoms, which for the amorphous ones were wider but no deeper. The projectile's fate was the same in 97%, and the energy that it kept differed by a mean 0.4% of the impact's. Where either cell lost an atom off its top, both lost as many in about 70%. The counts of broken bonds differed by 28% of their mean. This sort of impact hasn't been checked against measurements.", "doubts": ["Some of these results are doubtful; see the notes after them."], "depths": "Depths count down from the host's top, which is the highest atom of its own elements in the slab at rest, outside any loose molecule, and are negative above that. Bonds are judged by distance.", "first_atoms_near_the_line_of_flight_in_r²SCAN": [{"atom": "H", "depth_Å": -2.1, "off_the_line_by_Å": 1.71, "bonded_to": "1 O", "its_shortest_bond_Å": 0.97, "Bader_charge_e": 0.72}, {"atom": "O", "depth_Å": -1.13, "off_the_line_by_Å": 1.71, "bonded_to": "3 Ti and 1 H", "its_shortest_bond_Å": 0.97, "Bader_charge_e": -1.42}, {"atom": "O", "depth_Å": -1.02, "off_the_line_by_Å": 1.7, "bonded_to": "3 Ti", "its_shortest_bond_Å": 1.97, "Bader_charge_e": -1.2}, {"atom": "O", "depth_Å": -1.02, "off_the_line_by_Å": 1.76, "bonded_to": "3 Ti", "its_shortest_bond_Å": 1.97, "Bader_charge_e": -1.2}], "outcome_in_r²SCAN": "The Ar is reflected, and keeps 2.27 eV (9.1% of its energy). Nothing else leaves within 486 fs. No bond is left broken or new.", "the_trajectory_in_r²SCAN": {"fs": 486, "steps": 400, "the_projectile's_greatest_depth_Å": -1.41, "its_closest_approaches_Å": {"H": 1.86, "N": 3.12, "O": 1.98, "Ti": 1.61}, "what_came_clear": [{"what": "Ar", "through": "the top", "clear_after_fs": 148, "kinetic_energy_far_away_eV": 2.27, "degrees_from_the_normal": 1, "turned_by_degrees": 179, "cost_of_the_rest_of_its_way_when_taken_out_eV": 0.03}], "greatest_kinetic_energy_of_one_of_the_slab's_atoms_eV": {"Ti": {"in_the_trajectory": 10.19, "from_a_head-on_collision_of_two_free_atoms": 24.8}, "N": {"in_the_trajectory": 2.0, "from_a_head-on_collision_of_two_free_atoms": 19.22}, "O": {"in_the_trajectory": 2.19, "from_a_head-on_collision_of_two_free_atoms": 20.42}, "H": {"in_the_trajectory": 1.54, "from_a_head-on_collision_of_two_free_atoms": 2.4}}, "where_the_energy_is_at_the_end_eV": {"the_motion_of_all_that_left": 2.27, "the_motion_of_all_that_stayed": 5.15, "potential_energy": 6.06, "taken_up_by_friction": 10.81, "lost_by_the_total's_error": 0.7}, "some_steps": {"columns": ["fs", "the projectile's depth, Å", "its kinetic energy, eV", "its nearest atom, Å", "the slab's kinetic energy, eV", "the potential energy, eV"], "rows": [[1.2, -4.52, 25.04, "H 2.96", 0.0, -0.04], [7.1, -3.87, 25.03, "H 2.46", 0.0, -0.03], [13.0, -3.22, 24.59, "H 2.05", 0.0, 0.4], [19.0, -2.58, 22.31, "H 1.86", 0.13, 2.58], [26.4, -1.87, 14.16, "Ti 1.89", 1.81, 9.03], [32.2, -1.5, 3.38, "Ti 1.61", 6.2, 15.5], [48.7, -1.61, 1.08, "O 2.56", 11.57, 12.39], [72.7, -2.21, 1.46, "O 2.85", 7.8, 15.64], [95.2, -2.83, 1.71, "O 2.81", 5.25, 17.6], [116.2, -3.45, 2.01, "H 2.53", 7.92, 14.15], [135.3, -4.07, 2.29, "H 2.33", 9.67, 11.42], [175.9, null, null, null, 12.52, 7.43], [459.2, null, null, null, 7.49, 4.24]]}}, "the_hardest_collision": {"about": "The step with the greatest force on the projectile, before anything had left. Its potential energy counts from the slab at rest and the projectile far away, and is a single point in each method on r²SCAN's structures. ", "fs": 32.2, "depth_Å": -1.5, "nearest_atom": "Ti", "distance_Å": 1.61, "r²SCAN_force_eV_per_Å": 39.9, "the_projectile's_kinetic_energy_eV": 3.38, "potential_energy_eV": {"r²SCAN": 15.51, "r²SCAN+rVV10": 15.27, "PBEsol": 14.48, "RPBE": 16.37}, "the_methods'_spread": "1.89 eV, which is 8% of the impact's energy"}, "starting_structure": {"about": "36 atoms at and beneath the first contact, relaxed in r²SCAN. All places are in Cartesian Å, with x and y from the aim, and z from the host's top. The line of flight crosses x = y = 0 at z = 0.00.", "cell": [[-12.934, 4.481, 0.0], [-10.347, -8.961, 0.0], [0.0, 0.0, 24.3]], "atoms": ["H 1.71 -0.03 2.10", "H -3.46 -0.03 2.10", "O 1.71 -0.03 1.13", "O -3.46 -0.03 1.13", "O -0.88 4.45 1.13", "O -0.88 1.46 1.02", "O -0.88 -1.53 1.02", "O 1.71 2.95 1.02", "O 1.71 -3.02 1.02", "O 4.30 1.46 1.02", "O -3.46 2.95 1.02", "O 4.30 -1.53 1.02", "Ti -0.09 -0.03 0.00", "Ti 0.03 2.88 0.00", "Ti 0.03 -2.95 0.00", "Ti -2.56 1.53 0.00", "Ti -2.56 -1.60 0.00", "Ti 2.61 1.53 0.00", "Ti 2.61 -1.60 0.00", "N 0.85 1.45 -1.20", "N 0.85 -1.52 -1.20", "N -1.75 -0.03 -1.20", "N 3.42 -0.03 -1.20", "N -1.73 2.96 -1.20", "N -1.73 -3.03 -1.20", "N 0.84 4.45 -1.20", "N 3.44 2.96 -1.20", "Ti 1.71 -0.03 -2.40", "Ti -3.46 -0.03 -2.40", "Ti -0.88 1.46 -2.42", "Ti 1.71 -3.02 -2.42", "Ti -0.88 -1.53 -2.42", "Ti 1.71 2.95 -2.42", "N -0.01 -0.03 -3.66", "N -0.02 2.96 -3.66", "N 2.57 1.46 -3.66"]}, "notes_on_the_results": {"doubts": ["The total energy fell by up to 0.70 eV (3% of the impact's energy).", "The run reached its limit of steps at 486 fs, so more might yet have happened."]}, "run_times": ["r²SCAN relaxation in VASP (196 atoms): 7,268 s on 32 vCPUs (Intel Xeon).", "single points of a free atom or molecule in VASP, in several spin states (r²SCAN) (1 atoms): 32 s on 16 vCPUs (AMD EPYC).", "a leg of a r²SCAN trajectory in VASP, 11 runs (197 atoms): 6,876 to 12,523 s each on 32 vCPUs (AMD EPYC, Intel Xeon).", "r²SCAN relaxation in VASP, after an impact, 2 runs (196 atoms): 3,027 to 21,409 s each on 32 vCPUs (AMD EPYC).", "single points in VASP (r²SCAN, r²SCAN+rVV10, PBEsol, RPBE), 2 runs (196 to 197 atoms): 2,400 to 2,729 s each on 32 vCPUs (AMD EPYC, Intel Xeon).", "single points of a free atom or molecule in VASP, in several spin states (r²SCAN, r²SCAN+rVV10, PBEsol, RPBE) (1 atoms): 54 s on 16 vCPUs (AMD EPYC).", "r²SCAN single point in VASP, with Bader's charges by critic2 (196 atoms): 496 s on 32 vCPUs (AMD EPYC)."]}